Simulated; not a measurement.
{"series": "A film of a tetragonal (P4mm) perovskite-type crystal (001), 17 cation planes thick, ending in AO, at the polar bulk's lattice, between Pd(001) electrodes", "what_changes": "the film", "about": "These values are gathered from the members' own records, and the series may have further members that aren't given here. A pair of members is compared in the methods that have both. The methods disagree on it if two put it in opposite orders, each by more than any stated margin, and it's otherwise too close to tell if one is within that margin. Signs are counted likewise. A percentage is null where the mean size is within the margin. Agreement between methods doesn't show that they're right.", "quantities": [{"quantity": "the electron barrier at the top electrode, with the polarisation pointing towards it, with HSE06's band edges, in eV", "methods_and_checks": ["Each is a shorted, periodic stack at 0 K, relaxed in r²SCAN+rVV10 in VASP from one domain, with interfaces that the learned potential PET-MAD proposed. The other methods are single points on that structure. The electrodes are strained onto the film, by amounts and in cells that can differ between members. An alloy is one ordered arrangement. A stack with an electrode of pure Fe, Co or Ni has collinear spin, and any other has no spin, even if it's magnetic. A barrier is the distance from the Fermi level to the film's band edge, extrapolated to its outermost cations along the straight line of the electrostatic potential at its middle's atoms, whose slope is the field. In a polar (001) fluorite that line is fitted with a tail from each face, which falls to 31% a plane, so its field is the one that the middle would have without the faces' distortions. The values with HSE06's edges are r²SCAN+rVV10's, moved by HSE06's shift of the edge in the film's bulk, so for one bulk their changes are r²SCAN+rVV10's own. These ideal interfaces miss our marks against measured ones, which are rough, oxidised and full of defects. Our 52 barriers with HSE06's edges are a mean of 0.6 eV (28%) off, counting three that we couldn't calculate as wholly wrong, and their changes between electrodes 0.47 eV (94%), with 71% of signs right. In GaN the Fermi level always came out too near the valence band, by up to 1.2 eV. In our own tests, HSE06 in the whole stack differed from its edges alone by a mean of 0.15 eV, and by up to 0.7 (25%). An electrode twice as thick moved two stacks' barriers by up to 0.07 eV (3%), and Quantum ESPRESSO matched VASP's PBEsol barriers to a mean of 0.01 eV (under 1%). Faces of nearly the same energy can have very different barriers, and the search can miss a lower one. Between HfO₂, Hf₀.₅Zr₀.₅O₂ and ZrO₂ on one electrode, beyond the usual shift between those films, 30% of the barriers differed by over 0.25 eV (14% of their mean), and the worst by 2.5 eV, which can reverse the change on switching. So such a difference may come from the face that was found, and not from the film or electrode."], "members": [{"member": "BaTiO₃", "note": "Its cell has 16 Å², with an electrode strained by up to 2%.", "HSE06's edges on r²SCAN+rVV10's line-up": 1.33}, {"member": "KNbO₃", "note": "Its cell has 16 Å², with an electrode strained by up to 2%. It has doubts on a band edge that may pin a lower method.", "HSE06's edges on r²SCAN+rVV10's line-up": 0.99}, {"member": "PbTiO₃", "note": "Its cell has 15 Å², with an electrode strained by up to 1%.", "HSE06's edges on r²SCAN+rVV10's line-up": 1.19}, {"member": "PbZr₀.₅Ti₀.₅O₃", "note": "Its cell has 32 Å², with an electrode strained by up to 2%. Symmetry holds its faces, which may be at a saddle point. ", "HSE06's edges on r²SCAN+rVV10's line-up": 2.33}]}, {"quantity": "the electron barrier at the top electrode, with the polarisation pointing towards it, in eV", "methods_and_checks": ["Each is a shorted, periodic stack at 0 K, relaxed in r²SCAN+rVV10 in VASP from one domain, with interfaces that the learned potential PET-MAD proposed. The other methods are single points on that structure. The electrodes are strained onto the film, by amounts and in cells that can differ between members. An alloy is one ordered arrangement. A stack with an electrode of pure Fe, Co or Ni has collinear spin, and any other has no spin, even if it's magnetic. A barrier is the distance from the Fermi level to the film's band edge, extrapolated to its outermost cations along the straight line of the electrostatic potential at its middle's atoms, whose slope is the field. In a polar (001) fluorite that line is fitted with a tail from each face, which falls to 31% a plane, so its field is the one that the middle would have without the faces' distortions. These ideal interfaces miss our marks against measured ones, which are rough, oxidised and full of defects. Our 52 barriers with HSE06's edges are a mean of 0.6 eV (28%) off, counting three that we couldn't calculate as wholly wrong, and their changes between electrodes 0.47 eV (94%), with 71% of signs right. In GaN the Fermi level always came out too near the valence band, by up to 1.2 eV. In our own tests, HSE06 in the whole stack differed from its edges alone by a mean of 0.15 eV, and by up to 0.7 (25%). An electrode twice as thick moved two stacks' barriers by up to 0.07 eV (3%), and Quantum ESPRESSO matched VASP's PBEsol barriers to a mean of 0.01 eV (under 1%). Faces of nearly the same energy can have very different barriers, and the search can miss a lower one. Between HfO₂, Hf₀.₅Zr₀.₅O₂ and ZrO₂ on one electrode, beyond the usual shift between those films, 30% of the barriers differed by over 0.25 eV (14% of their mean), and the worst by 2.5 eV, which can reverse the change on switching. So such a difference may come from the face that was found, and not from the film or electrode."], "members": [{"member": "BaTiO₃", "note": "Its cell has 16 Å², with an electrode strained by up to 2%.", "r²SCAN+rVV10": 0.94, "PBEsol": 0.79, "LDA": 0.72, "RPBE": 0.84, "TASK": 1.08}, {"member": "KNbO₃", "note": "Its cell has 16 Å², with an electrode strained by up to 2%. It has doubts on a band edge that may pin a lower method.", "r²SCAN+rVV10": 0.77, "PBEsol": 0.57, "LDA": 0.54, "TASK": 0.99}, {"member": "PbTiO₃", "note": "Its cell has 15 Å², with an electrode strained by up to 1%.", "r²SCAN+rVV10": 0.67, "PBEsol": 0.54, "LDA": 0.48, "RPBE": 0.55, "TASK": 0.79}, {"member": "PbZr₀.₅Ti₀.₅O₃", "note": "Its cell has 32 Å², with an electrode strained by up to 2%. Symmetry holds its faces, which may be at a saddle point. ", "r²SCAN+rVV10": 2.02, "PBEsol": 1.78, "LDA": 1.72, "RPBE": 1.82, "TASK": 2.34}]}, {"quantity": "the electron barrier at the top electrode, with the polarisation pointing away from it, with HSE06's band edges, in eV", "methods_and_checks": ["Each is a shorted, periodic stack at 0 K, relaxed in r²SCAN+rVV10 in VASP from one domain, with interfaces that the learned potential PET-MAD proposed. The other methods are single points on that structure. The electrodes are strained onto the film, by amounts and in cells that can differ between members. An alloy is one ordered arrangement. A stack with an electrode of pure Fe, Co or Ni has collinear spin, and any other has no spin, even if it's magnetic. A barrier is the distance from the Fermi level to the film's band edge, extrapolated to its outermost cations along the straight line of the electrostatic potential at its middle's atoms, whose slope is the field. In a polar (001) fluorite that line is fitted with a tail from each face, which falls to 31% a plane, so its field is the one that the middle would have without the faces' distortions. The values with HSE06's edges are r²SCAN+rVV10's, moved by HSE06's shift of the edge in the film's bulk, so for one bulk their changes are r²SCAN+rVV10's own. These ideal interfaces miss our marks against measured ones, which are rough, oxidised and full of defects. Our 52 barriers with HSE06's edges are a mean of 0.6 eV (28%) off, counting three that we couldn't calculate as wholly wrong, and their changes between electrodes 0.47 eV (94%), with 71% of signs right. In GaN the Fermi level always came out too near the valence band, by up to 1.2 eV. In our own tests, HSE06 in the whole stack differed from its edges alone by a mean of 0.15 eV, and by up to 0.7 (25%). An electrode twice as thick moved two stacks' barriers by up to 0.07 eV (3%), and Quantum ESPRESSO matched VASP's PBEsol barriers to a mean of 0.01 eV (under 1%). Faces of nearly the same energy can have very different barriers, and the search can miss a lower one. Between HfO₂, Hf₀.₅Zr₀.₅O₂ and ZrO₂ on one electrode, beyond the usual shift between those films, 30% of the barriers differed by over 0.25 eV (14% of their mean), and the worst by 2.5 eV, which can reverse the change on switching. So such a difference may come from the face that was found, and not from the film or electrode."], "members": [{"member": "BaTiO₃", "note": "Its cell has 16 Å², with an electrode strained by up to 2%.", "HSE06's edges on r²SCAN+rVV10's line-up": 1.63}, {"member": "KNbO₃", "note": "Its cell has 16 Å², with an electrode strained by up to 2%. It has doubts on a band edge that may pin a lower method.", "HSE06's edges on r²SCAN+rVV10's line-up": 1.78}, {"member": "PbTiO₃", "note": "Its cell has 15 Å², with an electrode strained by up to 1%.", "HSE06's edges on r²SCAN+rVV10's line-up": 1.98}, {"member": "PbZr₀.₅Ti₀.₅O₃", "note": "Its cell has 32 Å², with an electrode strained by up to 2%. Symmetry holds its faces, which may be at a saddle point. ", "HSE06's edges on r²SCAN+rVV10's line-up": 2.08}]}, {"quantity": "the electron barrier at the top electrode, with the polarisation pointing away from it, in eV", "methods_and_checks": ["Each is a shorted, periodic stack at 0 K, relaxed in r²SCAN+rVV10 in VASP from one domain, with interfaces that the learned potential PET-MAD proposed. The other methods are single points on that structure. The electrodes are strained onto the film, by amounts and in cells that can differ between members. An alloy is one ordered arrangement. A stack with an electrode of pure Fe, Co or Ni has collinear spin, and any other has no spin, even if it's magnetic. A barrier is the distance from the Fermi level to the film's band edge, extrapolated to its outermost cations along the straight line of the electrostatic potential at its middle's atoms, whose slope is the field. In a polar (001) fluorite that line is fitted with a tail from each face, which falls to 31% a plane, so its field is the one that the middle would have without the faces' distortions. These ideal interfaces miss our marks against measured ones, which are rough, oxidised and full of defects. Our 52 barriers with HSE06's edges are a mean of 0.6 eV (28%) off, counting three that we couldn't calculate as wholly wrong, and their changes between electrodes 0.47 eV (94%), with 71% of signs right. In GaN the Fermi level always came out too near the valence band, by up to 1.2 eV. In our own tests, HSE06 in the whole stack differed from its edges alone by a mean of 0.15 eV, and by up to 0.7 (25%). An electrode twice as thick moved two stacks' barriers by up to 0.07 eV (3%), and Quantum ESPRESSO matched VASP's PBEsol barriers to a mean of 0.01 eV (under 1%). Faces of nearly the same energy can have very different barriers, and the search can miss a lower one. Between HfO₂, Hf₀.₅Zr₀.₅O₂ and ZrO₂ on one electrode, beyond the usual shift between those films, 30% of the barriers differed by over 0.25 eV (14% of their mean), and the worst by 2.5 eV, which can reverse the change on switching. So such a difference may come from the face that was found, and not from the film or electrode."], "members": [{"member": "BaTiO₃", "note": "Its cell has 16 Å², with an electrode strained by up to 2%.", "r²SCAN+rVV10": 1.24, "PBEsol": 1.04, "LDA": 1.0, "RPBE": 1.1, "TASK": 1.47}, {"member": "KNbO₃", "note": "Its cell has 16 Å², with an electrode strained by up to 2%. It has doubts on a band edge that may pin a lower method.", "r²SCAN+rVV10": 1.55, "PBEsol": 1.24, "LDA": 1.22, "RPBE": 1.3, "TASK": 1.85}, {"member": "PbTiO₃", "note": "Its cell has 15 Å², with an electrode strained by up to 1%.", "r²SCAN+rVV10": 1.46, "PBEsol": 1.24, "LDA": 1.19, "RPBE": 1.28, "TASK": 1.75}, {"member": "PbZr₀.₅Ti₀.₅O₃", "note": "Its cell has 32 Å², with an electrode strained by up to 2%. Symmetry holds its faces, which may be at a saddle point. ", "r²SCAN+rVV10": 1.78, "PBEsol": 1.56, "LDA": 1.51, "RPBE": 1.61, "TASK": 2.09}], "agreement": {"margin": 0.05, "all methods": {"on_each_member's_sign": {"agree": 4, "disagree": 0}, "on_each_pair's_order": {"agree": 5, "disagree": 0, "too_close_to_tell": 1}}, "PBEsol against r²SCAN+rVV10": {"on_each_member's_sign": {"agree": 4, "disagree": 0}, "on_each_pair's_order": {"agree": 5, "disagree": 0, "too_close_to_tell": 1}, "mean_difference": -0.237, "mean_absolute_difference_as_percent_of_the_mean_size": 15.8, "mean_absolute_difference_in_changes_between_members_as_percent_of_their_mean_size": 19.3}, "LDA against r²SCAN+rVV10": {"on_each_member's_sign": {"agree": 4, "disagree": 0}, "on_each_pair's_order": {"agree": 5, "disagree": 0, "too_close_to_tell": 1}, "mean_difference": -0.278, "mean_absolute_difference_as_percent_of_the_mean_size": 18.4, "mean_absolute_difference_in_changes_between_members_as_percent_of_their_mean_size": 15.8}, "RPBE against r²SCAN+rVV10": {"on_each_member's_sign": {"agree": 4, "disagree": 0}, "on_each_pair's_order": {"agree": 5, "disagree": 0, "too_close_to_tell": 1}, "mean_difference": -0.185, "mean_absolute_difference_as_percent_of_the_mean_size": 12.3, "mean_absolute_difference_in_changes_between_members_as_percent_of_their_mean_size": 19.9}, "TASK against r²SCAN+rVV10": {"on_each_member's_sign": {"agree": 4, "disagree": 0}, "on_each_pair's_order": {"agree": 6, "disagree": 0}, "mean_difference": 0.282, "mean_absolute_difference_as_percent_of_the_mean_size": 18.7, "mean_absolute_difference_in_changes_between_members_as_percent_of_their_mean_size": 14.6}}}, {"quantity": "the upward polarisation in the film's middle, as a share of the bulk's at the same strain, after relaxing from the upward state", "methods_and_checks": ["Each is a shorted, periodic stack at 0 K, relaxed in r²SCAN+rVV10 in VASP from one domain, with interfaces that the learned potential PET-MAD proposed. The other methods are single points on that structure. The electrodes are strained onto the film, by amounts and in cells that can differ between members. An alloy is one ordered arrangement. A stack with an electrode of pure Fe, Co or Ni has collinear spin, and any other has no spin, even if it's magnetic. The barriers' changes on switching also miss our mark. Eight are a mean of 0.7 eV (130%) from measured ones, which is worse than guessing no change. SrRuO₃'s screening length on BaTiO₃ is 2.1 and 3.4 times two measured ones. An electrode twice as thick moved two stacks' changes by 0.05 eV (14 and 10%). Faces of nearly the same energy can have very different barriers, and the search can miss a lower one. Between HfO₂, Hf₀.₅Zr₀.₅O₂ and ZrO₂ on one electrode, beyond the usual shift between those films, 30% of the barriers differed by over 0.25 eV (14% of their mean), and the worst by 2.5 eV, which can reverse the change on switching. So such a difference may come from the face that was found, and not from the film or electrode."], "members": [{"member": "BaTiO₃", "note": "Its cell has 16 Å², with an electrode strained by up to 2%.", "r²SCAN+rVV10": 0.92}, {"member": "KNbO₃", "note": "Its cell has 16 Å², with an electrode strained by up to 2%. It has doubts on a band edge that may pin a lower method.", "r²SCAN+rVV10": 0.76}, {"member": "PbTiO₃", "note": "Its cell has 15 Å², with an electrode strained by up to 1%.", "r²SCAN+rVV10": 0.89}, {"member": "PbZr₀.₅Ti₀.₅O₃", "note": "Its cell has 32 Å², with an electrode strained by up to 2%. Symmetry holds its faces, which may be at a saddle point. ", "r²SCAN+rVV10": 1.03}]}, {"quantity": "the top electrode's electron barrier with the polarisation pointing away from it, less that with it pointing towards it, in eV", "methods_and_checks": ["Each is a shorted, periodic stack at 0 K, relaxed in r²SCAN+rVV10 in VASP from one domain, with interfaces that the learned potential PET-MAD proposed. The other methods are single points on that structure. The electrodes are strained onto the film, by amounts and in cells that can differ between members. An alloy is one ordered arrangement. A stack with an electrode of pure Fe, Co or Ni has collinear spin, and any other has no spin, even if it's magnetic. A barrier is the distance from the Fermi level to the film's band edge, extrapolated to its outermost cations along the straight line of the electrostatic potential at its middle's atoms, whose slope is the field. In a polar (001) fluorite that line is fitted with a tail from each face, which falls to 31% a plane, so its field is the one that the middle would have without the faces' distortions. A cubic electrode on a perovskite starts from one registry in both polarities, and otherwise each polarity has its own lowest interfaces. A change in their bonding can outweigh the imperfect screening, and reverse the sign. The barriers' changes on switching also miss our mark. Eight are a mean of 0.7 eV (130%) from measured ones, which is worse than guessing no change. SrRuO₃'s screening length on BaTiO₃ is 2.1 and 3.4 times two measured ones. An electrode twice as thick moved two stacks' changes by 0.05 eV (14 and 10%). Faces of nearly the same energy can have very different barriers, and the search can miss a lower one. Between HfO₂, Hf₀.₅Zr₀.₅O₂ and ZrO₂ on one electrode, beyond the usual shift between those films, 30% of the barriers differed by over 0.25 eV (14% of their mean), and the worst by 2.5 eV, which can reverse the change on switching. So such a difference may come from the face that was found, and not from the film or electrode."], "members": [{"member": "BaTiO₃", "note": "Its cell has 16 Å², with an electrode strained by up to 2%.", "r²SCAN+rVV10": 0.3, "PBEsol": 0.26, "LDA": 0.28, "RPBE": 0.26, "TASK": 0.38}, {"member": "KNbO₃", "note": "Its cell has 16 Å², with an electrode strained by up to 2%. It has doubts on a band edge that may pin a lower method.", "r²SCAN+rVV10": 0.79, "PBEsol": 0.67, "LDA": 0.68, "RPBE": 0.69, "TASK": 0.86}, {"member": "PbTiO₃", "note": "Its cell has 15 Å², with an electrode strained by up to 1%.", "r²SCAN+rVV10": 0.79, "PBEsol": 0.69, "TASK": 0.96}, {"member": "PbZr₀.₅Ti₀.₅O₃", "note": "Its cell has 32 Å², with an electrode strained by up to 2%. Symmetry holds its faces, which may be at a saddle point. "}]}, {"quantity": "the top electrode's effective screening length, in Å", "methods_and_checks": ["Each is a shorted, periodic stack at 0 K, relaxed in r²SCAN+rVV10 in VASP from one domain, with interfaces that the learned potential PET-MAD proposed. The other methods are single points on that structure. The electrodes are strained onto the film, by amounts and in cells that can differ between members. An alloy is one ordered arrangement. A stack with an electrode of pure Fe, Co or Ni has collinear spin, and any other has no spin, even if it's magnetic. A barrier is the distance from the Fermi level to the film's band edge, extrapolated to its outermost cations along the straight line of the electrostatic potential at its middle's atoms, whose slope is the field. In a polar (001) fluorite that line is fitted with a tail from each face, which falls to 31% a plane, so its field is the one that the middle would have without the faces' distortions. The effective screening length is ε₀ times the barrier's change on switching, over the displacement field's. A cubic electrode on a perovskite starts from one registry in both polarities, and otherwise each polarity has its own lowest interfaces. A change in their bonding can outweigh the imperfect screening, and reverse the sign. The barriers' changes on switching also miss our mark. Eight are a mean of 0.7 eV (130%) from measured ones, which is worse than guessing no change. SrRuO₃'s screening length on BaTiO₃ is 2.1 and 3.4 times two measured ones. An electrode twice as thick moved two stacks' changes by 0.05 eV (14 and 10%). Faces of nearly the same energy can have very different barriers, and the search can miss a lower one. Between HfO₂, Hf₀.₅Zr₀.₅O₂ and ZrO₂ on one electrode, beyond the usual shift between those films, 30% of the barriers differed by over 0.25 eV (14% of their mean), and the worst by 2.5 eV, which can reverse the change on switching. So such a difference may come from the face that was found, and not from the film or electrode."], "members": [{"member": "BaTiO₃", "note": "Its cell has 16 Å², with an electrode strained by up to 2%.", "r²SCAN+rVV10": 0.043}, {"member": "KNbO₃", "note": "Its cell has 16 Å², with an electrode strained by up to 2%. It has doubts on a band edge that may pin a lower method.", "r²SCAN+rVV10": 0.126}, {"member": "PbTiO₃", "note": "Its cell has 15 Å², with an electrode strained by up to 1%.", "r²SCAN+rVV10": 0.043}, {"member": "PbZr₀.₅Ti₀.₅O₃", "note": "Its cell has 32 Å², with an electrode strained by up to 2%. Symmetry holds its faces, which may be at a saddle point. "}]}, {"quantity": "the field along the polarisation, in MV/cm", "methods_and_checks": ["Each is a shorted, periodic stack at 0 K, relaxed in r²SCAN+rVV10 in VASP from one domain, with interfaces that the learned potential PET-MAD proposed. The other methods are single points on that structure. The electrodes are strained onto the film, by amounts and in cells that can differ between members. An alloy is one ordered arrangement. A stack with an electrode of pure Fe, Co or Ni has collinear spin, and any other has no spin, even if it's magnetic. A barrier is the distance from the Fermi level to the film's band edge, extrapolated to its outermost cations along the straight line of the electrostatic potential at its middle's atoms, whose slope is the field. In a polar (001) fluorite that line is fitted with a tail from each face, which falls to 31% a plane, so its field is the one that the middle would have without the faces' distortions. A cubic electrode on a perovskite starts from one registry in both polarities, and otherwise each polarity has its own lowest interfaces. A change in their bonding can outweigh the imperfect screening, and reverse the sign. The barriers' changes on switching also miss our mark. Eight are a mean of 0.7 eV (130%) from measured ones, which is worse than guessing no change. SrRuO₃'s screening length on BaTiO₃ is 2.1 and 3.4 times two measured ones. An electrode twice as thick moved two stacks' changes by 0.05 eV (14 and 10%). Faces of nearly the same energy can have very different barriers, and the search can miss a lower one. Between HfO₂, Hf₀.₅Zr₀.₅O₂ and ZrO₂ on one electrode, beyond the usual shift between those films, 30% of the barriers differed by over 0.25 eV (14% of their mean), and the worst by 2.5 eV, which can reverse the change on switching. So such a difference may come from the face that was found, and not from the film or electrode."], "members": [{"member": "BaTiO₃", "note": "Its cell has 16 Å², with an electrode strained by up to 2%.", "r²SCAN+rVV10": -0.94, "PBEsol": -0.79, "LDA": -0.86, "RPBE": -0.82, "TASK": -1.19}, {"member": "KNbO₃", "note": "Its cell has 16 Å², with an electrode strained by up to 2%. It has doubts on a band edge that may pin a lower method.", "r²SCAN+rVV10": -2.48, "PBEsol": -2.09, "LDA": -2.13, "RPBE": -2.17, "TASK": -2.72}, {"member": "PbTiO₃", "note": "Its cell has 15 Å², with an electrode strained by up to 1%.", "r²SCAN+rVV10": -2.38, "PBEsol": -2.1, "LDA": -2.14, "RPBE": -2.21, "TASK": -2.91}, {"member": "PbZr₀.₅Ti₀.₅O₃", "note": "Its cell has 32 Å², with an electrode strained by up to 2%. Symmetry holds its faces, which may be at a saddle point. "}]}]}